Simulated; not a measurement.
{"formula": "ZrTeSeS", "space_group": "P2_1/m", "property": "optical response and colour of a metal", "method": {"name": "r²SCAN+rVV10", "program": "dft", "known_error": "In our tests on 21 metals, its reflectance near 633 nm missed the measured one by 4 percentage points in the median, but by 19 to 28 in copper, TiN and AuAl₂, and in an earlier test by 38 in VN."}, "notes": ["The spectrum is that of independent particles, without local fields or spin–orbit coupling. The free electrons' damping isn't calculated, but taken as 0.1 eV. The transitions between bands are smeared by 0.1 eV, and their lifetimes, which would smooth peaks and dips, are left out.", "A reflectance is a flat surface's at normal incidence, and the colour is that of its mirror reflection in daylight. They and ε are means over polarisations. The film is free-standing and has that mean ε, and the sunlight is AM1.5G. The sphere is far smaller than the wavelength, and a value for a range is a mean over photon energy.", "Local fields would change ε most for light polarised perpendicular to its layers."], "caution": "The crystal's structure or ground state is in some doubt; see the notes after the results.", "values": {"unscreened_plasma_energy_of_free_electrons_eV": null, "polarisation_of_plasmon_and_onset": "none, as they are those of the mean ε", "lowest_plasmon_eV": null, "interband_onset_eV": 0.57, "reflectance_percent": {"450 nm": 41, "550 nm": 41, "633 nm": 42, "650 nm": 42}, "permittivity_at_633_nm": {"ε1": 6.2, "ε2": 12}, "interband_ε2": {"0.5 eV": 0.74, "0.75 eV": 2.7, "1 eV": 5.9, "1.25 eV": 9.5, "1.5 eV": 16, "2 eV": 11, "3 eV": 11, "5 eV": 9.7}, "colour_CIELAB": {"L*": 70, "a*": 1, "b*": 0, "C*": 1}, "sunlight_absorbed_by_an_opaque_piece_percent": 60, "daylight_through_a_10_nm_film_percent": 41, "width_of_hyperbolic_range_eV": 0.0, "absorption_of_a_small_sphere_in_water_um2_per_um3": {"400 to 700 nm": 8.9, "700 to 1350 nm": 1.7}, "mean_interband_ε2_from_800_to_2500_nm": 6.8}, "structure": {"cell": {"a": 5.348, "b": 3.793, "c": 10.307, "beta": 110.14}, "sites": [["Zr", "2e", 0.1514, 0.25, 0.3605], ["Te", "2e", 0.2103, 0.25, 0.8473], ["Se", "2e", 0.7045, 0.25, 0.7935], ["S", "2e", 0.725, 0.25, 0.455]], "relaxed_in": "r²SCAN+rVV10", "starting_structure": "a calculated one from the Open Quantum Materials Database"}, "ground_state": {"method": "r²SCAN+rVV10", "program": "dft", "energy_above_hull_meV_per_atom": 53, "magnetic_order": "none"}, "notes_on_the_results": {"notes": ["In this method it is a semimetal, whose few free carriers depend on how the Fermi level is smeared. Their plasma energy comes out about 0.8 eV (1.1 along a, 0.7 along b and 0.3 perpendicular to the ab plane), which is too rough to count as a value, and the plasmon gets none either.", "Up to 8 eV, the mean ε₂ of the transitions between bands has local peaks of 20 at 1.6 eV and 12 at 3.4 eV. It first reaches 1 at 0.57 eV.", "At 633 nm, by axis, ε is −5.8 + 30i along a, 12 + 2.8i perpendicular to the ab plane and 12 + 3.2i along b. Depending on the polarisation, the reflectance runs from 31 to 63%, a contrast of 32 points.", "The absorption of a small sphere of it in water has no strong, clear peak between 0.5 and 5 eV, but rises to 47 μm² per μm³ by 5 eV. The sphere's plasmon needs ε₁ near −3.5 and a small ε₂.", "From 4.58 eV to 6.23 eV, ε₁ is negative for one polarisation and positive for another, and that is the widest of several such stretches. But to count as hyperbolic it has to be larger in size than ε₂ in both, and no such range is 0.05 eV wide. Within that stretch it comes nearest at 5.49 eV, where ε is −3.3 + 10i at 9° from a and 2.8 + 8.5i nearly perpendicular to the ab plane.", "The remaining notes are on the crystal's structure and ground state.", "The crystal's relaxation moved far from the starting structure.", "The ground state's bands, in r²SCAN+rVV10, touch or overlap only slightly, and that functional can close a real gap."]}, "run_times": {"this_property": ["r²SCAN+rVV10 single point with independent-particle optics (8 atoms, 288 k-points, 65 empty bands, k·p interpolation between the k-points): 26 min on 16 vCPUs (AMD EPYC)."]}}